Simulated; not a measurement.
{"formula": "LaNiBC", "space_group": "P4/nmm", "property": "optical response and colour of a metal", "method": {"name": "r²SCAN", "program": "dft", "known_error": "In our tests on 21 metals, its reflectance near 633 nm missed the measured one by 4 percentage points in the median, but by 19 to 28 in copper, TiN and AuAl₂, and in an earlier test by 38 in VN."}, "notes": ["The spectrum is that of independent particles, without local fields or spin–orbit coupling. The free electrons' damping isn't calculated, but taken as 0.1 eV. The transitions between bands are smeared by 0.1 eV, and their lifetimes, which would smooth peaks and dips, are left out.", "A reflectance is a flat surface's at normal incidence, and the colour is that of its mirror reflection in daylight. They and ε are means over polarisations. The film is free-standing and has that mean ε, and the sunlight is AM1.5G. The sphere is far smaller than the wavelength, and a value for a range is a mean over photon energy.", "r²SCAN misplaces the f levels of La, so the transitions from or to them are unreliable.", "The lowest plasmon is taken as the first energy at which ε₁ rises through zero with an ε₂ under 2, or under 5 if that zero is sharp. The strongest peak of energy loss can lie far higher. Over 8 eV ε₁ often grazes zero, so the plasmon can be many eV wide, and another zero could have counted. Its energy hasn't been tested against measurement."], "values": {"unscreened_plasma_energy_of_free_electrons_eV": 2.54, "least_unscreened_plasma_energy_over_polarisations_eV": 1.78, "polarisation_of_plasmon_and_onset": "across c", "lowest_plasmon_eV": 12.32, "interband_onset_eV": null, "reflectance_percent": {"450 nm": 42, "550 nm": 43, "633 nm": 45, "650 nm": 45}, "permittivity_at_633_nm": {"ε1": 4.0, "ε2": 16}, "interband_ε2": {"0.5 eV": 19, "0.75 eV": 26, "1 eV": 23, "1.25 eV": 20, "1.5 eV": 16, "2 eV": 16, "3 eV": 8.3, "5 eV": 6.5}, "colour_CIELAB": {"L*": 72, "a*": 1, "b*": 2, "C*": 2}, "sunlight_absorbed_by_an_opaque_piece_percent": 53, "daylight_through_a_10_nm_film_percent": 31, "width_of_hyperbolic_range_eV": 0.0, "absorption_of_a_small_sphere_in_water_um2_per_um3": {"400 to 700 nm": 18, "700 to 1350 nm": 6.8}, "mean_interband_ε2_from_800_to_2500_nm": 22}, "structure": {"origin_choice": 2, "cell": {"a": 3.812, "c": 7.638}, "sites": [["La", "2c", 0.25, 0.25, 0.3212], ["Ni", "2a", 0.75, 0.25, 0], ["B", "2c", 0.25, 0.25, 0.8682], ["C", "2c", 0.25, 0.25, 0.6738]], "relaxed_in": "r²SCAN", "starting_structure": "a calculated one from the Alexandria database"}, "ground_state": {"method": "r²SCAN", "program": "dft", "energy_above_hull_meV_per_atom": 61, "magnetic_order": "none"}, "notes_on_the_results": {"notes": ["The free electrons' plasma energy is 2.54 eV (2.8 across c and 1.8 along c). The plasmon is given for light polarised across c, where the crystal conducts best. That polarisation's ε₁ first rises through zero at 0.50 eV, but with an ε₂ of 29 that is too damped to count as a plasmon. The lowest zero that is sharp, or has little loss, is the plasmon at 12.32 eV.", "Up to 8 eV, the mean ε₂ of the transitions between bands has local peaks of 27 at 0.8 eV and 8.0 at 4.7 eV. For light polarised across c, the ε₂ of the transitions between bands is already over 1 at 0.3 eV, the lowest energy that is looked at, so no onset is given. A clear window, in which it stays under 1 just above the plasmon, is looked for only where the plasmon lies under 5 eV.", "At 633 nm, by axis, ε is 3.0 + 11i across c and 6.0 + 27i along c. Depending on the polarisation, it reflects 39% across c and 55% along c, a contrast of 16 points.", "The absorption of a small sphere of it in water has no strong, clear peak between 0.5 and 5 eV, but rises to 52 μm² per μm³ by 5 eV. The sphere's plasmon needs ε₁ near −3.5 and a small ε₂.", "From 2.15 eV to 3.57 eV, ε₁ is negative for one polarisation and positive for another, and that is the widest of several such stretches. But to count as hyperbolic it has to be larger in size than ε₂ in both, and no such range is 0.05 eV wide. Within that stretch it comes nearest at 2.92 eV, where ε is 3.3 + 7.9i across c and −4.2 + 10i along c."]}, "run_times": {"this_property": ["r²SCAN single point with independent-particle optics (8 atoms, 512 k-points, 107 bands, k·p interpolation between the k-points): 76 s on 4 vCPUs (AMD EPYC)."]}}